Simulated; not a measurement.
{"formula": "ZrTe", "space_group": "Pnma", "property": "core-level shift in X-ray photoemission", "of": {"line": "Zr 3d", "reference": "zirconium, in space group 194"}, "method": {"name": "r²SCAN without spin–orbit coupling, with a core electron lifted to the Fermi level on one atom in a supercell of 32 atoms, and the valence electrons relaxed (ΔSCF). Our own script subtracts the reference crystal's result", "program": "VASP 6.6.1", "known_error": "In our tests on 43 lines of metals it missed the measured shifts by 0.3 eV on average, and Pd's and Pt's in intermetallics were about 0.6 too high."}, "notes": ["A positive shift is a higher binding energy than the reference's. The initial-state part is from the level's depth in the ground state, and the screening part is positive where the hole is screened less well than in the reference. Satellites, vibrations and surfaces are left out.", "The level's depth is from the crystal's own cell, and the screening part from two runs of the supercell with the same settings, with the hole and without. There the hole's atom is a species of its own, and the others may have softer PAW files.", "The reference was calculated at its measured structure.", "The remaining notes are on the crystal's structure and ground state.", "A real form can lie above another if it is made at high pressure or temperature. DFT can also misrank two forms, as r²SCAN puts rutile above anatase, and hcp Co above bcc."], "values": {"binding_energy_from_the_fermi_level_eV": 179.44, "binding_energy_shift_eV": 0.64, "initial_state_part_eV": 0.8, "screening_part_eV": -0.15, "counted_from": "the Fermi level", "reference_counted_from": "the Fermi level"}, "structure": {"cell": {"a": 7.438, "b": 3.812, "c": 6.993}, "sites": [["Zr", "4c", 0.0076, 0.25, 0.1876], ["Te", "4c", 0.2087, 0.25, 0.5752]], "relaxed_in": "r²SCAN", "starting_structure": "a measured one from the Crystallography Open Database"}, "ground_state": {"method": "r²SCAN", "program": "our DFT code", "energy_above_hull_meV_per_atom": 25, "magnetic_order": "none"}, "notes_on_the_results": {"notes": ["The remaining notes are on the crystal's structure and ground state.", "The crystal lies 25 meV per atom above another structure of this formula, a measured one (COD 1541211) in space group P-6m2."]}, "run_times": {"this_property": ["VASP, r²SCAN ground state with its core levels, 2 runs: 45 s (2 atoms, 5,733 k-points) and 81 s (8 atoms, 450 k-points) on 16 vCPUs (AMD EPYC).", "VASP, r²SCAN ΔSCF core-level binding energy from a ground state and a core-hole run, 2 runs: 7.3 min (32 atoms, 3×3×3 k-mesh) and 9.2 min (36 atoms, 48 k-points) on 16 vCPUs (AMD EPYC).", "Together these used 5.0 vCPU-hours.", "Its runs, timed or not, include those on its reference."]}}